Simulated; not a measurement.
{"formula": "Na2S2O7", "space_group": "P-1", "property": "Seebeck coefficient against doping and temperature", "of": {"carriers": "electrons"}, "method": {"name": "Boltzmann equation at a constant relaxation time, on HSE06's bands with spin–orbit coupling, as our own script fitted them to its levels and r²SCAN's", "program": "The DFT code and BoltzTraP2 26.3.1", "known_error": "In our only tests with gaps over 1 eV in r²SCAN, on three oxides and TiCoSb, whose gaps reach 2.2 eV, it fell short of all 14 measured coefficients, typically by a third."}, "notes": ["BoltzTraP2 interpolated the bands from 169 k-points that symmetry leaves distinct, and misses further points near the edges by about 1 meV.", "Each mass is that of one parabolic band with as many electrons and the same conductivity or Seebeck coefficient.", "The values without an axis are for grains of all orientations side by side. In so low a symmetry the axes are the conductivity's principal ones, which are found anew at each doping and temperature.", "While one sign of carrier conducts, the coefficient depends on how the relaxation time changes with energy, and not on its length. The second set of values has scattering in proportion to the density of states, which in doped crystals missed measurements by more, nearly always falling short, and sometimes had the wrong sign.", "The highest power factor is sought among the dopings of 10¹⁷ to 10²¹ per cm³ that give the coefficient the carriers' own sign, and leave the Fermi level within 0.5 eV of the gap.", "Doping only moves the Fermi level in the static crystal's bands, which is crude at 10²¹ per cm³. Phonon drag and polarons are left out, and whether the crystal can be so doped or so heated isn't calculated.", "The remaining notes are on the crystal's structure and ground state.", "The gap in r²SCAN is typically 20 to 30% too narrow, by our tests."], "caution": "Some of these results are doubtful; see the notes after them.", "values": {"net_doping_per_cm3": [1e+18, 1e+19, 1e+20, 1e+21], "seebeck_coefficient_microvolt_per_K": {"300 K": [-417, -225, -75, null], "600 K": [-507, -311, -134, null], "900 K": [-561, -364, -178, null]}, "seebeck_coefficient_with_scattering_by_density_of_states_microvolt_per_K": {"300 K": [-367, -181, -49, null], "600 K": [-458, -264, -97, null], "900 K": [-511, -315, -134, null]}, "seebeck_coefficient_by_axis_microvolt_per_K": {"best conducting": {"300 K": [-417, -225, -75, null], "600 K": [-508, -312, -135, null], "900 K": [-562, -365, -180, null]}, "second": {"300 K": [-416, -225, -75, null], "600 K": [-507, -311, -134, null], "900 K": [-560, -363, -177, null]}, "third": {"300 K": [-416, -225, -75, null], "600 K": [-507, -311, -134, null], "900 K": [-560, -363, -177, null]}}, "conductivity_over_relaxation_time_1e18_per_ohm_m_s": {"300 K": [0.051, 0.5, 4.9, null], "600 K": [0.049, 0.49, 4.8, null], "900 K": [0.048, 0.48, 4.7, null]}, "conductivity_over_relaxation_time_by_axis_1e18_per_ohm_m_s": {"best conducting": {"300 K": [0.058, 0.58, 5.6, null], "600 K": [0.057, 0.56, 5.5, null], "900 K": [0.055, 0.55, 5.4, null]}, "second": {"300 K": [0.048, 0.48, 4.7, null], "600 K": [0.047, 0.47, 4.6, null], "900 K": [0.046, 0.46, 4.5, null]}, "third": {"300 K": [0.046, 0.45, 4.4, null], "600 K": [0.044, 0.44, 4.3, null], "900 K": [0.043, 0.43, 4.2, null]}}, "fermi_level_above_the_conduction_band_bottom_eV": {"300 K": [-0.06, 0.01, 0.13, null], "600 K": [-0.17, -0.05, 0.12, null], "900 K": [-0.31, -0.13, 0.09, null]}, "conductivity_mass_in_electron_masses": {"300 K": [0.56, 0.56, 0.58, null], "600 K": [0.57, 0.57, 0.59, null], "900 K": [0.59, 0.59, 0.6, null]}, "seebeck_mass_in_electron_masses": {"300 K": [0.55, 0.55, 0.56, null], "600 K": [0.56, 0.56, 0.56, null], "900 K": [0.56, 0.56, 0.57, null]}, "highest_power_factor_over_relaxation_time_1e10_W_per_m_K2_s": {"300 K": 3.1, "600 K": 8.6, "900 K": 16}, "doping_at_that_power_factor_per_cm3": {"300 K": 4e+19, "600 K": 1e+20, "900 K": 2e+20}, "seebeck_coefficient_at_that_power_factor_microvolt_per_K": {"300 K": -130, "600 K": -132, "900 K": -131}, "gap_of_these_bands_eV": 7.39}, "structure": {"cell": {"a": 6.751, "b": 6.818, "c": 6.861, "alpha": 83.57, "beta": 62.97, "gamma": 83.66}, "sites": [["Na", "2i", 0.1184, 0.1655, 0.255], ["Na", "2i", 0.2712, 0.3616, 0.6749], ["S", "2i", 0.2336, 0.6596, 0.2501], ["S", "2i", 0.3581, 0.8587, 0.8134], ["O", "2i", 0.0845, 0.8291, 0.35], ["O", "2i", 0.1161, 0.5101, 0.2172], ["O", "2i", 0.2061, 0.74, 0.7912], ["O", "2i", 0.2645, 0.0526, 0.8917], ["O", "2i", 0.3777, 0.5842, 0.3492], ["O", "2i", 0.4159, 0.739, 0.0096], ["O", "2i", 0.4183, 0.1437, 0.3639]], "relaxed_in": "r²SCAN", "starting_structure": "a measured one from the Crystallography Open Database"}, "ground_state": {"method": "r²SCAN", "program": "dft", "energy_above_hull_meV_per_atom": 0, "magnetic_order": "none"}, "notes_on_the_results": {"notes": ["The bands are r²SCAN's, corrected by a fit to HSE06's own levels at 44 k-points. Near the edges the fit misses a point that is left out of it by about 1 meV, on average.", "The bands have a gap of 7.39 eV, against a gap of 6.16 eV in r²SCAN with spin–orbit coupling.", "Within 0.3 eV of their bottom, the conduction bands have minima at Γ (one valley).", "A null Seebeck coefficient at one doping is where the Fermi level would lie over 0.5 eV beyond the gap, which wasn't calculated."]}, "run_times": {"this_property": ["r²SCAN+SOC single point with band energies, 5 runs (22 atoms, 36 k-points): from 15 s (bands at 7 k-points) to 45 s (bands at 103 k-points) on 16 vCPUs, summing to 2.1 min.", "Gaussian-process model of a hybrid's correction to the bands, 3 runs: 1 to 3 s each on 4 vCPUs (Intel Xeon), summing to 5 s.", "HSE06+SOC single point with band energies, 4 runs (22 atoms, 3×3×3 k-mesh, light settings): from 44 s (bands at 6 k-points) to 60 s (bands at 9 k-points) on 32 vCPUs (AMD EPYC), summing to 3.5 min.", "BoltzTraP2, band interpolation and Boltzmann transport (22 atoms, 11 bands, 169 irreducible k-points): 7 s on 4 vCPUs (Intel Xeon).", "BoltzTraP2, band interpolation and search for valleys (22 atoms, 11 bands, 169 irreducible k-points): 3 s on 4 vCPUs (Intel Xeon).", "Together these used 2.4 vCPU-hours."]}}